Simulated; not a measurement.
{"step": "AlH(EtCp)* → Al(EtCp)* + H*", "abbreviations": {"EtCp": "ethylcyclopentadienyl, C7H9"}, "face": "RuAl(100)", "about": "Part of a network of reactions for the thermal atomic layer deposition of RuAl on itself. The slab was cut from the crystal at rev-vdW-DF2's lattice (a = 2.993 Å), and is 8.8 Å thick, with its lowest 57% of atoms held and Al outermost. In rev-vdW-DF2 it had the lowest surface energy of 8 endings of 5 low-index faces that aren't polar, each in its smallest cell, at chemical potentials midway between those of the film's equilibria with its two neighbouring solids. In rev-vdW-DF2's tests of this slab with Cl, CO and an adatom, a finer k-mesh than the energies' moved an energy of adsorption by up to 0.02 eV (0.9%), a wider cell (where the site was the same) by 0.02 eV (0.9%), and more held layers by 0.02 eV (1.2%), where the percentages are of those energies' mean size.", "method": "Plane-wave PAW DFT in our DFT code. rev-vdW-DF2 made the structures and vibrations, from starts that learned potentials proposed, and r²SCAN+rVV10, optB88-vdW and RPBE are single points on those structures. optB88-vdW is close kin to rev-vdW-DF2, so their agreement shows little, and RPBE has no dispersion, so it binds large fragments too weakly. A star marks what is adsorbed. Each fragment is alone in its cell on a clean face, where a film that grows is crowded and rough. Energies are electronic, with no zero-point energy unless they say so. The slab is Al48Ru36, with its lowest 48 atoms held, in a cell of 1.07 nm² by 27.5 Å, with a dipole correction. Its k-mesh is 2×2 shifted for structures and 3×3 for energies, which are extrapolated from a Gaussian smearing of 0.2 eV. Each energy had a search for lower electronic states. rev-vdW-DF2's also tested for a magnet, and the other methods have spin only where it found one. Wavenumbers are with the slab held still, so by the reduced mass the stretch of a bond to one of its atoms is too low, by up to about half where that atom is much the lighter. Reactants and products are each at their lowest found, and apart, from runs that aren't among those timed here. Atoms count as bonded within 1.22 times the sum of their covalent radii plus 0.1 Å, and hollows of different stacking aren't told apart.", "search": "The learned potential PET-MAD began 36 scans and 80 guesses with the bonds half made, and refined the lowest, which it also tried at 24 other places. Another learned potential climbed from 32 copies of the lowest tops. DFT tried 3 of the lowest paths, and a lower one may exist. Moves between sites and conformers are taken to be faster than the step. One calculator jumped between all these structures, which is the likely cause of any warning on its trajectory's energy.", "known_errors": ["Against 15 barriers of small molecules on Ru, Rh, Ir and NiAl, derived from measurements (three are those of functionals that match molecular beams, one of them RPBE), the mean absolute error was 0.41 eV (46% of the mean size) in rev-vdW-DF2, 0.50 (55%) in r²SCAN+rVV10, 0.35 (39%) in optB88-vdW and 0.16 (18%) in RPBE. On average rev-vdW-DF2 put the 7 from the gas 0.56 eV (77%) too low, the 5 splittings on the surface 0.29 eV (31%) too low and the 3 recombinations 0.28 eV (22%) too high. In rev-vdW-DF2, 29 differences between them of over 0.2 eV (0.87 on average) were 58% off, and 86% had the right sign. So rev-vdW-DF2 missed our pass mark (0.2 eV and 25%, with differences under 50% off and 85% right in sign). RPBE met it. Trends between faces are barely tested. No measured case had a halogen, a precursor or a large ligand, or was on Mo or a silicide.", "In all 26 whole reactions that were checked against tabulated enthalpies (of metal halides, carbonyls and RuO₄), all four methods put the way from the gaseous precursor to the film too far uphill, by a mean 1.6 to 1.9 eV a molecule (47% to 57% of the mean size). Their spread doesn't show this error, and how it's shared among the steps is unknown.", "A random 162 steps were searched again on PET-MAD alone, about three times as hard and from another seed. In rev-vdW-DF2 its top was over 0.1 eV lower (about 14% of a typical barrier) in 24, and that much higher in 11. Only 10 of the lower ones were converged saddles that lead to the products, and those were at most 0.5 eV lower.", "As a test of the program alone, VASP made r²SCAN+rVV10 single points on the same structures for 1099 steps of smaller fragments without spin. Its barriers differed from our DFT code's by a mean 0.004 eV (0.6% of their mean size), and by at most 0.03."], "outcome": "The top is a saddle that was converged on DFT's forces, with a negative curvature along its mode. DFT relaxations from its two sides gave the structures before and after it. Those could stop at 0.05 eV/Å, so either may be a shelf and no true minimum.", "top_above_the_reactants_eV": {"rev-vdW-DF2": 0.58, "r²SCAN+rVV10": 0.89, "optB88-vdW": 0.54, "RPBE": 0.25, "range": "0.64 eV, 113% of their mean size (0.35 eV without RPBE)"}, "reaction_energy_eV": {"rev-vdW-DF2": 0.62, "r²SCAN+rVV10": 0.76, "optB88-vdW": 0.58, "RPBE": 0.44, "range": "0.32 eV, 53% of their mean size (0.18 eV without RPBE)", "signs": "agree"}, "rates": {"about": "By transition-state theory, at kT/h over the highest in free energy of the top and the two sides, with no tunnelling, diffusion or count of equivalent paths. Where two fragments meet, a constant is per site, and is to be multiplied by both coverages. The adsorbate's atoms vibrate harmonically on a rigid slab, with imaginary modes and those under 50 cm⁻¹ raised to that, which understates the entropy of what is loosely bound.", "°C": [200, 300, 400], "forward": {"rev-vdW-DF2_zero_point_change_to_the_top_eV": -0.04, "rev-vdW-DF2_prefactor_over_the_top_at_300_°C_per_s": "1.5e+13", "log10_rate_constant_per_s": {"rev-vdW-DF2": [6.6, 7.8, 8.7], "r²SCAN+rVV10": [4.0, 5.6, 6.8], "optB88-vdW": [7.1, 8.2, 9.1], "RPBE": [8.5, 9.4, 10.1], "range": [4.5, 3.8, 3.3], "range_without_RPBE": [3.1, 2.6, 2.3]}}, "backward": {"rev-vdW-DF2_zero_point_change_to_the_top_eV": -0.03, "rev-vdW-DF2_prefactor_over_the_top_at_300_°C_per_s": "9.2e+12", "log10_rate_constant_per_s": {"rev-vdW-DF2": [13.0, 13.1, 13.1], "r²SCAN+rVV10": [11.9, 12.1, 12.3], "optB88-vdW": [13.0, 13.1, 13.1], "RPBE": [13.0, 13.1, 13.1], "range": [1.1, 1.0, 0.8], "range_without_RPBE": [1.1, 1.0, 0.8]}}}, "in_rev-vdW-DF2": {"apart": {"AlH(EtCp)*": "Al to 4 Al and 1 Ru; H to 1 Al", "Al(EtCp)*": "Al to 4 Al and 1 Ru", "H*": "H to 1 Al"}, "along_the_path": {"before": {"eV_against_the_top_on_the_structures_mesh": -0.37, "parting_Al1–H18_Å": 1.86, "bonded": "Al to 2 Al; H to 1 Al"}, "top": {"eV_against_the_top_on_the_structures_mesh": 0.0, "parting_Al1–H18_Å": 2.58, "bonded": "Al to 2 Al; H to 1 Al"}, "after": {"eV_against_the_top_on_the_structures_mesh": -0.11, "parting_Al1–H18_Å": 4.0, "bonded": "Al to 1 Al; H to 1 Al"}}, "at_the_top": {"bonds_to_the_slab_Å": {"Al1–Al(s)": [2.71, 3.15], "H18–Al(s)": [1.67]}, "own_bonds_Å": {"C2–C6": 1.53, "Al1–C9": 2.31, "C6–C9": 1.5, "Al1–C10": 2.36, "C9–C10": 1.43, "Al1–C12": 2.35, "C10–C12": 1.42, "Al1–C14": 2.27, "C12–C14": 1.42, "Al1–C16": 2.24, "C9–C16": 1.43, "C14–C16": 1.43}, "bader_charge_e": -0.85, "bader_charges_e": {"Al1": 0.73, "C2": 0.02, "C6": 0.06, "C9": -0.19, "C10": -0.19, "C12": -0.17, "C14": -0.24, "C16": -0.25}, "work_function_eV": {"clean": 3.36, "with_it": 3.3}, "largest_move_of_a_slab_atom_Å": 0.28, "wavenumbers_cm-1": "72i 29 34 39 60 90 98 164 210 217 247 307 388 414 418 529 571 576 617 762 774 786 830 845 870 904 973 1025 1042 1049 1055 1068 1199 1223 1249 1301 1345 1360 1368 1403 1424 1443 1452 1469 1501 2893 2923 2927 2987 2996 3118 3134 3144 3156", "structure_Å": "Al1 0.00 0.00 2.52; C2 -2.97 2.48 3.63; H3 -3.52 3.39 3.36; H4 -3.40 2.10 4.57; H5 -3.14 1.73 2.84; C6 -1.48 2.78 3.79; H7 -1.33 3.52 4.59; H8 -1.10 3.26 2.86; C9 -0.63 1.57 4.10; C10 0.79 1.54 4.13; H11 1.45 2.36 3.86; C12 1.21 0.24 4.53; H13 2.24 -0.11 4.59; C14 0.05 -0.55 4.72; H15 0.02 -1.60 5.01; C16 -1.09 0.27 4.46; H17 -2.13 -0.05 4.51; H18 -2.36 -0.84 1.90; Al(s) -1.10 1.52 -0.01; Al(s) 1.26 -0.11 0.13; Al(s) -2.71 -0.92 0.27"}}, "notes": ["In rev-vdW-DF2, optB88-vdW, RPBE the top lies below the reactants or the products, so the barrier is only the rise to the higher of those."], "run_times": ["a search for a fragment's poses with the learned potential PET-MAD (102 atoms): 1,038 s on 16 vCPUs (AMD EPYC).", "a search for a step's saddles with the learned potential PET-MAD (102 atoms): 3,785 s on 16 vCPUs (AMD EPYC).", "rev-vdW-DF2 search for a saddle and its ends in our DFT code, with the learned potential PET-MAD choosing the steps, 2 runs (102 atoms): 722 to 936 s each on 16 vCPUs (AMD EPYC).", "rev-vdW-DF2 relaxation of a slab in our DFT code (84 atoms): 28 s on 16 vCPUs (AMD EPYC).", "rev-vdW-DF2 single point on a slab in our DFT code, with a search for lower electronic states, 3 runs (84 to 102 atoms): 16 to 374 s each on 16 vCPUs (AMD EPYC).", "r²SCAN+rVV10 single point on a slab in our DFT code, with a search for lower electronic states, 2 runs (84 to 102 atoms): 105 to 253 s each on 16 vCPUs (AMD EPYC).", "optB88-vdW single point on a slab in our DFT code, with a search for lower electronic states, 2 runs (84 to 102 atoms): 30 to 76 s each on 16 vCPUs (AMD EPYC).", "RPBE single point on a slab in our DFT code, with a search for lower electronic states, 2 runs (84 to 102 atoms): 25 to 59 s each on 16 vCPUs (AMD EPYC).", "searches for saddles and their ends with a learned potential, and not DFT (102 atoms): 21 s on one shared H100.", "rev-vdW-DF2 force constants of an adsorbate by finite differences in our DFT code, 3 runs (102 atoms): 440 to 1,058 s each on 16 vCPUs (AMD EPYC)."]}